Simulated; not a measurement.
{"formula": "Y2Ti2O7", "space_group": "Fd-3m", "property": "the electronic and static permittivities, Born charges and optical vibrations at Γ", "method": {"name": "the dielectric response, starting from the crystal as relaxed in PBEsol", "program": "our DFT code", "run_in": "PBEsol", "as_run": ["Our DFT code calculated the response to a field and the vibrations at Γ by perturbation theory in PBEsol, for the relaxed crystal."], "by_quantity": ["birefringence: PBEsol, of the electrons alone, at long wavelengths; in size", "refractive index: PBEsol, of the electrons alone, at long wavelengths"], "in_general": "Perturbation theory gives the electronic permittivity and, except in most magnets, the Born charges. Where it can't take the ground state's functional, another stands in. Harmonic vibrations give the ions' part. Against measurements, r²SCAN's electronic permittivity was typically 5% off (HSE06's 2%), at worst 31% high or 66% low, and the top frequency 3%. Across 120 crystals, r²SCAN's static permittivity was typically 4% off below 20, and 21% above. Our DFT code gives the electrons' response and force constants. A repeat uses VASP. Our own scripts take slopes where runs give only forces or Berry phases, impose symmetry and sum rules, find the modes, and apply Gonze and Lee's formulas."}, "notes": ["Our DFT code calculated the response to a field and the vibrations at Γ by perturbation theory in PBEsol, for the relaxed crystal."], "caution": "Some of these results are doubtful; see the notes after them.", "structure": {"origin_choice": 2, "cell": {"a": 10.047}, "sites": [["Y", "16c", 0, 0, 0], ["Ti", "16d", 0.5, 0.5, 0.5], ["O", "8a", 0.125, 0.125, 0.125], ["O", "48f", 0.4196, 0.125, 0.125]], "relaxed_in": "PBEsol", "starting_structure": "a measured one from the Crystallography Open Database"}, "values": {"electronic_permittivity": 5.97, "static_permittivity": null, "refractive_index": 2.444, "birefringence": 0, "lowest_optical_vibration_at_Γ_in_cm⁻¹": 19, "highest_vibration_at_Γ_without_the_longitudinal_shift_in_cm⁻¹": 772, "highest_vibration_at_Γ_with_the_longitudinal_shift_in_cm⁻¹": 772}, "notes_on_the_results": {"notes": ["Electronic permittivity ε∞, with the ions held: 5.97. Well below the gap and above the vibrations, the mean gives a refractive index of 2.444.", "Born charges in e, as means over directions: Y +3.94, Ti +6.62, O1 −2.69, O2 −3.07 (principal values −4.89, −2.46 and −1.87).", "The static permittivity is too unsure to count as a result. It rests on a polar vibration so soft, at 34 cm⁻¹, that a small error in the forces would change it by more than a fifth. As calculated, the static permittivity would be 640. The polar vibrations' mean frequency, weighted by what each adds and taken over inverse squares, is only roughly 36 cm⁻¹.", "Optical vibrations at Γ, without the longitudinal shift, run from 19 to 772 cm⁻¹, and number 63. The lowest one's kinetic energy is 60% Ti and 40% Y, and the highest one's 100% O. With the field that a long polar wave brings, the polar vibrations reach 716 cm⁻¹ at most, so the highest frequency is still the 772 of one that isn't polar."], "on_the_method": {"caveats": ["The static permittivity is too unsure to count as a result. It rests on a polar vibration so soft, at 34 cm⁻¹, that a small error in the forces would change it by more than a fifth."]}}, "run_times": {"this_calculation": ["Our DFT code, PBEsol DFPT Γ-point phonons, permittivity and Born charges with their ground state (22 atoms, 4×4×4 k-mesh, 6×6×6 k-mesh for the field's response in a reduced basis): 68 s on 16 vCPUs (AMD EPYC)."]}}